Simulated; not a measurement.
{"formula": "KNiBr3", "space_group": "P6_3/mmc", "property": "effective masses", "method": {"name": "r²SCAN+U+rVV10 without spin–orbit coupling or phonons, as the bare bands' conductivity masses, averaged over each edge's carriers at 300 K", "program": "The DFT code and BoltzTraP2 26.3.1"}, "notes": ["A carrier's mass is the harmonic mean over directions.", "The distance to the next band is the least at one k-point, among the states within 0.1 eV of the edge.", "The masses are averaged over magnetic domains.", "The moments are held in their order, which a real crystal may have lost at 300 K. Another order, even of nearly the same energy, can halve or double a heavy mass.", "These masses can depend strongly on the U, and with the same U two codes differed by a quarter in one of our tests. Real carriers in such a crystal may hop as small polarons, which are left out.", "The remaining notes are on the crystal's structure and ground state.", "In our tests on five chlorides and bromides, the gap in r²SCAN with a U was up to 1.5 eV too narrow.", "r²SCAN+U+rVV10 can choose the wrong magnetic order, or give one to a crystal that really has none."], "caution": "Some of these results are doubtful; see the notes after them.", "structure": {"cell": {"a": 7.192, "c": 6.164}, "sites": [["K", "2c", "1/3", "2/3", 0.25], ["Ni", "2a", 0, 0, 0], ["Br", "6h", 0.8367, 0.6734, 0.25]], "relaxed_in": "r²SCAN+U+rVV10 (U = 2.4 eV on Ni)", "starting_structure": "a calculated one from the Alexandria database"}, "values": {"electron_mass_mₑ": 5.4, "electron_masses_by_direction_mₑ": {"in the ab plane": 4.0, "along c": 20}, "electron_density_of_states_mass_mₑ": 9.4, "effective_density_of_conduction_states_at_300_K_per_cm3": 7.2e+20, "distance_to_the_next_conduction_band_of_its_spin_eV": 0.0, "hole_mass_mₑ": 2.1, "hole_masses_by_direction_mₑ": {"in the ab plane": 1.5, "along c": 7.3}, "hole_density_of_states_mass_mₑ": 6.4, "effective_density_of_valence_states_at_300_K_per_cm3": 4.1e+20, "distance_to_the_next_valence_band_of_its_spin_eV": 0.0}, "ground_state": {"method": "r²SCAN+U+rVV10", "program": "dft", "energy_above_hull_meV_per_atom": 19, "magnetic_order": "antiferromagnetic"}, "notes_on_the_results": {"notes": ["Two bands of one spin meet at the conduction bottom, to within 5 meV.", "The magnetic cell is twice as large as the crystal's primitive cell. That folds the bands, so the next band can be the same one, brought from another wavevector.", "The remaining notes are on the crystal's structure and ground state.", "Another structure of this formula, one built by analogy with a form of KMnBr₃, in space group Pnma, lies 15 meV per atom below the crystal."], "on_the_method": {"known_error": "We have no test on magnets or on bands as narrow as its electrons', whose masses depend strongly on the functional and the U, and whose real carriers often hop as small polarons."}}, "run_times": {"this_property": ["r²SCAN+U+rVV10 single point with band energies, 6 runs (20 atoms, 108 k-points, spin-polarised): from 28 s (bands at 28 k-points) to 2.5 min (bands at 320 k-points) on 16 vCPUs (Intel Xeon), summing to 9.1 min.", "BoltzTraP2, band interpolation and Boltzmann transport (20 atoms, 24 bands, 522 irreducible k-points): 15 s on 4 vCPUs (AMD EPYC).", "Together these used 2.5 vCPU-hours."]}}